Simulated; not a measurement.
{"formula": "SrBi2O4", "space_group": "I4_1", "property": "effective masses", "method": {"name": "r²SCAN without spin–orbit coupling or phonons, as the bare bands' conductivity masses, averaged over each edge's carriers at 300 K", "program": "The DFT code and BoltzTraP2 26.3.1", "known_error": "Without spin–orbit coupling, masses in compounds of Tl, Pb, Bi, Po or At can be far off, and in our tests on two lead chalcogenides were about four times the measured ones or more."}, "notes": ["A carrier's mass is the harmonic mean over directions.", "The distance to the next band is the least at one k-point, among the states within 0.1 eV of the edge.", "Spin–orbit coupling on its heavy atoms can change the masses markedly.", "Coordinates of k are in the reciprocal axes of the conventional cell.", "The remaining notes are on the crystal's structure and ground state.", "With spin–orbit coupling a gap in r²SCAN is usually too narrow, so it needn't be nearer the real one than the gap without."], "caution": "The crystal's structure or ground state is in some doubt; see the notes after the results.", "structure": {"cell": {"a": 6.901, "c": 11.013}, "sites": [["Sr", "4a", 0, 0, 0], ["Bi", "8b", 0.0454, 0.2527, 0.621], ["O", "8b", -0.0065, 0.295, 0.862], ["O", "8b", 0.142, 0.3278, 0.4376]], "relaxed_in": "r²SCAN", "starting_structure": "a calculated one from the Alexandria database"}, "values": {"electron_mass_mₑ": 0.88, "electron_masses_by_direction_mₑ": {"in the ab plane": 0.6, "along c": 11}, "electron_density_of_states_mass_mₑ": 3.2, "effective_density_of_conduction_states_at_300_K_per_cm3": 1.4e+20, "conduction_bottom_at": "zone-boundary point k = (0.5, 0, 0.5)", "distance_to_the_next_conduction_band_eV": 0.46, "hole_mass_mₑ": 2.6, "hole_masses_by_direction_mₑ": {"in the ab plane": 1.9, "along c": 12}, "hole_density_of_states_mass_mₑ": 7.9, "effective_density_of_valence_states_at_300_K_per_cm3": 5.5e+20, "valence_top_at": "near k = (0.09, 0.39, 0)", "distance_to_the_next_valence_band_eV": 0.1}, "ground_state": {"method": "r²SCAN", "program": "dft", "energy_above_hull_meV_per_atom": 113, "magnetic_order": "none"}, "notes_on_the_results": {"notes": ["The remaining notes are on the crystal's structure and ground state.", "The crystal's relaxation moved far from the starting structure.", "The crystal lies 113 meV per atom above another structure of this formula, one from the Materials Project in space group C2/m.", "Without spin–orbit coupling, a wide gap in r²SCAN of an oxide of Bi is typically within about 10% of the measured edge of absorption."]}, "run_times": {"this_property": ["r²SCAN single point with band energies (14 atoms, 32 k-points, bands at 34 k-points): 20 s on 4 vCPUs (AMD EPYC).", "r²SCAN single point with band energies, 4 runs (14 atoms, 32 k-points): from 30 s (bands at 225 k-points) to 40 s (bands at 320 k-points) on 16 vCPUs (AMD EPYC), summing to 2.3 min.", "BoltzTraP2, band interpolation and Boltzmann transport (14 atoms, 4 bands, 496 irreducible k-points): 6 s on 4 vCPUs (Intel Xeon).", "Together these used 39 vCPU-minutes."]}}